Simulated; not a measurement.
{"formula": "LuTiO3", "space_group": "Cc", "property": "electric field gradients and quadrupole couplings", "method": {"name": "r²SCAN+U (U = 1.4 eV on Ti)", "program": "dft", "known_error": "In our tests on 74 crystals, none a known magnet or with a U, 83 quadrupole couplings lay typically 10% from the measured ones, but small ones can be far off, and in four salts with nearly degenerate d orbitals Fe's Mössbauer splittings were mostly 1.6 to 3 times too large."}, "notes": ["The gradients are for atoms at rest. Vzz is the tensor's principal value of largest size. A coupling is the size of eQVzz/h, for the isotope's tabulated quadrupole moment Q (Stone, IAEA, INDC(NDS)-0833, 2021). A site's number counts its element's sites in the structure's order.", "Spin–orbit coupling is left out, which can move the gradients at and beside Lu. In our tests it moved some heavy elements' by next to nothing, and Bi's in Bi₂Se₃ by over half.", "The gradients are those of the magnetic state, whose order, uneven filling of the orbitals or slight distortion can give a site a gradient or an asymmetry that the structure's symmetry forbids. Where it makes a site's atoms differ, the largest is given. An NQR line leaves out the hyperfine field of that order, which would split it.", "The remaining notes are on the crystal's structure and ground state.", "r²SCAN+U can choose the wrong magnetic order, or give one to a crystal that really has none.", "A U can give moments to a compound with one d electron that really has none, as it does the metal SrVO₃, and VO₂, whose ions really pair."], "caution": "Some of these results are doubtful; see the notes after them.", "values": {"sites": {"Lu1": {"Vzz_1e21_V_per_m2": 20.0, "asymmetry": 0.27, "isotope": "175Lu", "quadrupole_coupling_size_MHz": 1692, "highest_NQR_line_MHz": 360}, "Lu2": {"Vzz_1e21_V_per_m2": -12.2, "asymmetry": 0.67, "isotope": "175Lu", "quadrupole_coupling_size_MHz": 1031, "highest_NQR_line_MHz": 210}, "Lu3": {"Vzz_1e21_V_per_m2": 17.6, "asymmetry": 0.4, "isotope": "175Lu", "quadrupole_coupling_size_MHz": 1489, "highest_NQR_line_MHz": 314}, "Ti1": {"Vzz_1e21_V_per_m2": -5.49, "asymmetry": 0.98, "isotope": "49Ti", "quadrupole_coupling_size_MHz": 32.8, "highest_NQR_line_MHz": 6.3}, "Ti2": {"Vzz_1e21_V_per_m2": -4.84, "asymmetry": 0.98, "isotope": "49Ti", "quadrupole_coupling_size_MHz": 28.9, "highest_NQR_line_MHz": 5.55}, "Ti3": {"Vzz_1e21_V_per_m2": 4.25, "asymmetry": 0.61, "Vzz_axis": "at 78° to its shortest bond (to O)", "isotope": "49Ti", "quadrupole_coupling_size_MHz": 25.4, "highest_NQR_line_MHz": 5.23}, "O1": {"Vzz_1e21_V_per_m2": -2.39, "asymmetry": 0.58, "isotope": "17O", "quadrupole_coupling_size_MHz": 1.48, "highest_NQR_line_MHz": 0.419}, "O2": {"Vzz_1e21_V_per_m2": -1.29, "asymmetry": 0.62, "isotope": "17O", "quadrupole_coupling_size_MHz": 0.8, "highest_NQR_line_MHz": 0.225}, "O3": {"Vzz_1e21_V_per_m2": -3.28, "asymmetry": 0.78, "isotope": "17O", "quadrupole_coupling_size_MHz": 2.03, "highest_NQR_line_MHz": 0.557}, "O4": {"Vzz_1e21_V_per_m2": -1.23, "asymmetry": 0.49, "isotope": "17O", "quadrupole_coupling_size_MHz": 0.762, "highest_NQR_line_MHz": 0.219}, "O5": {"Vzz_1e21_V_per_m2": -1.33, "asymmetry": 0.35, "isotope": "17O", "quadrupole_coupling_size_MHz": 0.823, "highest_NQR_line_MHz": 0.241}, "O6": {"Vzz_1e21_V_per_m2": -0.58, "asymmetry": 0.32, "isotope": "17O", "quadrupole_coupling_size_MHz": 0.362, "highest_NQR_line_MHz": 0.107}, "O7": {"Vzz_1e21_V_per_m2": -2.86, "asymmetry": 0.84, "isotope": "17O", "quadrupole_coupling_size_MHz": 1.77, "highest_NQR_line_MHz": 0.481}, "O8": {"Vzz_1e21_V_per_m2": 0.48, "asymmetry": 0.46, "isotope": "17O", "quadrupole_coupling_size_MHz": 0.298, "highest_NQR_line_MHz": 0.086}, "O9": {"Vzz_1e21_V_per_m2": -0.97, "asymmetry": 0.67, "isotope": "17O", "quadrupole_coupling_size_MHz": 0.602, "highest_NQR_line_MHz": 0.168}}}, "structure": {"cell": {"a": 10.385, "b": 5.989, "c": 11.792, "beta": 90.39}, "sites": [["Lu", "4a", 0, 0.0035, 0], ["Lu", "4a", 0.1619, 0.4967, 0.4563], ["Lu", "4a", 0.328, 0.0053, 0.0021], ["Ti", "4a", 0.1852, 0.1874, 0.7325], ["Ti", "4a", 0.3307, 0.384, 0.2326], ["Ti", "4a", 0.4721, 0.1896, 0.7332], ["O", "4a", 0.0061, 0.0061, 0.7134], ["O", "4a", 0.0082, 0.347, 0.0707], ["O", "4a", 0.1553, 0.4873, 0.2599], ["O", "4a", 0.1634, 0.1467, 0.9023], ["O", "4a", 0.1647, 0.1937, 0.561], ["O", "4a", 0.317, 0.357, 0.0684], ["O", "4a", 0.3311, 0.0185, 0.2086], ["O", "4a", 0.346, 0.3199, 0.3925], ["O", "4a", 0.4795, 0.1804, 0.8968]], "relaxed_in": "r²SCAN+U (U = 1.4 eV on Ti)", "starting_structure": "a guess, made by putting other elements into another crystal's structure, and relaxing or resizing it with learned potentials"}, "ground_state": {"method": "r²SCAN+U", "program": "dft", "energy_above_hull_meV_per_atom": 21, "magnetic_order": "ferromagnetic", "kind_of_order_is_decided_in_this_method": false}, "notes_on_the_results": {"notes": ["Where the asymmetry is near 1, Vzz's sign and axis say little.", "The remaining notes are on the crystal's structure and ground state.", "The crystal lies 21 meV per atom above another structure of this formula, one from the Materials Project in space group Pnma.", "The magnetic order is undecided, since the lowest states are too close to rank with confidence.", "The electrons with a U may settle in several states, and this is the lowest that a search found in this cell."]}, "run_times": {"this_property": ["r²SCAN+U single point with electric field gradients (30 atoms, 120 k-points, spin-polarised): 2.2 min on 16 vCPUs (AMD EPYC)."]}}